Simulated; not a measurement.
{"formula": "Cs3CaMg2Cl9", "space_group": "P-3m1", "property": "Bader charges", "method": {"name": "r²SCAN+rVV10, with Bader's analysis of the density", "program": "our DFT code", "known_error": "In our tests on over 100 crystals, our DFT code's and VASP's mean charges of an element differed by 0.01 e in the median, and by about 0.3 e at most, in perchlorates, where our DFT code's match a calculation with all the electrons."}, "notes": ["A Bader charge is not an oxidation state: in a salt it's usually smaller, and in an alloy it also counts how the atoms share the space.", "Our own script averages the atoms' charges, and gives any maximum of the density on a bond between two like atoms of a non-metal or metalloid to those atoms.", "The remaining notes are on the crystal's structure and ground state.", "The gap of a halide in r²SCAN+rVV10 is typically 25 to 35% too narrow, by our tests."], "structure": {"cell": {"a": 7.268, "c": 8.917}, "sites": [["Cs", "1a", 0, 0, 0], ["Cs", "2d", "1/3", "2/3", 0.3321], ["Ca", "1b", 0, 0, 0.5], ["Mg", "2d", "1/3", "2/3", 0.8411], ["Cl", "3e", 0.5, 0, 0], ["Cl", "6i", 0.1732, 0.8268, 0.6764]], "relaxed_in": "r²SCAN+rVV10", "starting_structure": "a calculated one from the Alexandria database"}, "values": {"mean_charges_e": {"Cs": 0.87, "Ca": 1.59, "Mg": 1.75, "Cl": -0.86}, "mean_basin_volumes_Å3": {"Cs": 35.3, "Ca": 12.6, "Mg": 5.6, "Cl": 30.9}}, "ground_state": {"method": "r²SCAN+rVV10", "program": "our DFT code", "energy_above_hull_meV_per_atom": 6, "magnetic_order": "none"}, "run_times": {"this_property": ["Our DFT code, r²SCAN+rVV10 single point with Bader charges (15 atoms, 5×5×5 k-mesh): 27 s on 4 vCPUs (Intel Xeon)."]}}